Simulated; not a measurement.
{"material": "amorphous Si₆₆Zr₁₉La₁₅ oxynitride with 31% N", "nominal_atomic_percent": {"La": 5.62, "N": 19.38, "O": 43.13, "Si": 24.75, "Zr": 7.13}, "how_its_cells_were_made": "The learned potential PET-MAD-S 1.6 cooled 6 melts of about 101 atoms (starting temperature 3900 to 4100 K) at 86 to 91 K/ps, with its pressure corrected to DFT's, to 45% of their starting temperature, and then to 300 K in a few ps. VASP, in r²SCAN+rVV10 without spin, then relaxed each glass's atoms and volume at 0 K. Springs kept the hot anions from pairing. So fast a quench leaves more disorder than a real glass has, and the composition may really crystallise or unmix.", "cells": 6, "density": {"method": "The volume that VASP's r²SCAN+rVV10 gave after the learned potential's quench.", "known_error": "It was 4% from the measured density (root mean square) in 45 oxide glasses and dense films.", "g_per_cm3": 3.92}, "thermal_conductivity": {"method": "Calculated by the harmonic theory of Allen and Feldman, in r²SCAN+rVV10 without spin, by our plane-wave PAW DFT code. That relaxed each cell's atoms again at its volume, to 0.003 eV/Å, and found its force constants by perturbation theory, at 500 eV and Γ. They were interpolated to 4×4×4 wavevectors, with the long-ranged forces of the Born charges. A mode's diffusivity sums its couplings to the others by the heat flux, and we gave that sum's delta function a Gaussian's standard deviation of 1.4 to 1.5 meV, which is four spacings of the lower half of the modes. The modes have Bose–Einstein statistics, and the structure is frozen at every temperature. Anharmonicity, the long free paths of sound waves, any electrons' heat and a film's interfaces are left out.", "known_error": "It usually reads low, and it failed its check on films. For about 55 bulk oxide glasses at room temperature, it gave a median 0.8 of the measured value, and 0.65 to 1.1 for eight in ten. About a quarter of those were measured as diffusivities, which we multiplied by our own heat capacities. For 19 oxide and nitride films the median was 0.8 too, but that range was 0.5 to 1.6, and it predicted the changes between one laboratory's films no better than assuming none. In–Zn and In–Ga–Zn oxides read 0.45 to 0.75, and no oxide of Hf or Zr could be checked. Other temperatures are nearly unchecked, and the cold values can be much lower still, as Si₃N₄'s was at 100 K.", "numerical_tests": "In tests on three to fourteen oxide cells each, other k-points, a higher cutoff or HSE06 moved the value at 300 K by under 2%. Twice the atoms moved Al₂O₃'s by 2%, and SiO₂'s by −1 ± 8%. VASP's force constants, with our own sum, agreed within 3% in two cells.", "at_300_k_w_per_m_k": 0.787, "its_standard_error_over_the_cells": 0.02, "by_cell_at_300_k_w_per_m_k": {"1": 0.839, "2": 0.817, "3": 0.722, "4": 0.782, "5": 0.777, "6": 0.787}, "thermal_diffusivity_at_300_k_mm2_per_s": 0.387, "by_temperature_w_per_m_k": {"100 K": 0.371, "150 K": 0.526, "200 K": 0.64, "250 K": 0.724, "300 K": 0.787, "400 K": 0.874, "500 K": 0.927, "600 K": 0.961}}, "minimum_thermal_conductivity": {"method": "Cahill and Pohl's formula, for comparison, with the speeds of sound from Voigt's averages of VASP's r²SCAN+rVV10 elastic constants. For those a learned potential proposed how the ions follow a strain.", "known_error": "For about 75 oxides and nitrides, the value at 300 K was a median 1.0 times the measured one, and 0.7 to 1.6 for eight in ten. Such cells' Young's moduli average about a fifth under the measured ones, so the speeds are probably a tenth low.", "longitudinal_and_transverse_speeds_km_per_s": [6.12, 3.36], "at_300_k_w_per_m_k": 1.1, "at_high_temperature_w_per_m_k": 1.3}, "thermodynamics": {"method": "Our harmonic sums over the same r²SCAN+rVV10 modes of our DFT code, at constant volume.", "known_error": "They weren't checked against measurements. They leave out anharmonicity, expansion, the glass transition and the configurational entropy.", "heat_capacity_j_per_g_k": {"100 K": 0.19, "150 K": 0.297, "200 K": 0.386, "250 K": 0.459, "300 K": 0.519, "400 K": 0.607, "500 K": 0.663, "600 K": 0.7}, "vibrational_entropy_at_300_k_j_per_k_and_mole_of_atoms": 15.4, "zero_point_energy_mev_per_atom": 92.3}, "vibrations": {"method": "Our sums over the same harmonic r²SCAN+rVV10 modes and Allen–Feldman diffusivities of our DFT code, with the cells pooled. A participation ratio is 1 where all atoms share a mode's energy equally.", "known_error": "They weren't checked against measurements. In four cells of various glasses, VASP's wavenumbers agreed within about 5 cm⁻¹ (root mean square). So small a cell describes the lowest band poorly, and overstates a localised mode's participation ratio.", "columns": ["per cent of the modes", "their mean diffusivity in mm²/s", "per cent of the conductivity at 300 K", "their mean participation ratio at Γ", "per cent of the infrared intensity at Γ, by the Born charges of every cell"], "by_wavenumber_per_cm": {"0 to 100": [6.3, 0.642, 16.1, 0.15, 0.8], "100 to 200": [13.4, 0.508, 26.4, 0.32, 2.9], "200 to 300": [13.6, 0.406, 19.8, 0.42, 4.9], "300 to 400": [12.9, 0.344, 14.2, 0.42, 6.7], "400 to 500": [11.7, 0.323, 10.5, 0.4, 10.6], "500 to 600": [8.7, 0.275, 5.6, 0.34, 8.1], "600 to 700": [5.4, 0.192, 2.0, 0.25, 5.8], "700 to 800": [5.9, 0.17, 1.5, 0.21, 9.8], "800 to 900": [7.1, 0.18, 1.5, 0.19, 19.0], "900 to 1000": [7.2, 0.204, 1.3, 0.19, 16.1], "1000 to 1100": [5.3, 0.225, 0.8, 0.14, 10.3], "1100 to 1200": [2.0, 0.168, 0.2, 0.06, 3.9], "1200 to 1300": [0.5, 0.063, 0.0, 0.02, 1.2]}}, "dielectric_response": {"method": "Perturbation theory in r²SCAN+rVV10 by our DFT code, on a shifted 2×2×2 mesh, with the ions' part from the harmonic modes at Γ. One soft mode can dominate that part in a cell, so these are medians over every cell.", "known_error": "These weren't themselves checked against measurements. In 356 oxide cells both constants were a median 2% above those of a method in VASP, whose static constant erred by about 25% against measured oxides. That one was 1.6 to 1.8 times too high for five of nine films with much La or Zr, and only 0.4 to 0.6 of the four highest measured constants, those of Nb₂O₅, SrTa₂O₆, LaLuO₃ and a bismuth borate.", "electronic_dielectric_constant": 3.61, "static_dielectric_constant": 11.3, "mean_born_charges_e": {"La": 4.12, "N": -2.46, "O": -2.09, "Si": 3.3, "Zr": 4.63}}, "run_times": ["r²SCAN+rVV10 relaxation, perturbation theory with a field and Allen–Feldman sums in our DFT code, 6 runs (99 to 104 atoms): 425 to 714 s each on 16 vCPUs (AMD EPYC, Intel Xeon)."]}